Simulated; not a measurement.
{"formula": "C4H6DyFO6", "space_group": "C2/m", "property": "surface energy and band edges", "of": {"face": "(1 1 -1)", "termination": "half a plane of H4O2, with H at 0.47 Å beneath it as cut"}, "method": {"name": "r²SCAN+rVV10 on a slab, with HSE06 for the band edges that are marked so", "program": "our DFT code", "known_error": "In our tests on ten faces, ionisation energies were on average 0.4 eV off in HSE06 and 0.8 in r²SCAN, and up to 1.1 and 1.7 too low (MgO), and seven faces' affinities 0.3 and 0.4 eV off on average, and up to 0.9 and 1.2; the surface energy is untested."}, "notes": ["The band edges are the crystal's own, and leave out the face's states in the gap.", "Layers, chains or molecules can stay where the learned potential left them, with forces under the limit, so the outer atoms' moves are unsure.", "The cut leaves half of one plane on each side, and a face that ends in a whole plane can have very different values.", "The band edges leave out the 4f levels of Dy, which may really lie in the gap and set the ionisation energy or the affinity.", "The slab is bare and stoichiometric. A learned potential (PET-OMat) chose its cut and starting positions, from which r²SCAN+rVV10 relaxed it, with its middle held. A reconstruction may have been missed.", "The remaining notes are on the crystal's structure and ground state.", "Dy is calculated as trivalent, with its 4f electrons held in the core, so their moment and levels are left out. Its PAW file is pslibrary's, regenerated with an added f projector that was set by agreement with VASP.", "The gap in r²SCAN+rVV10 is usually too narrow, but the 4f levels that are left out, above all Pr's and Tb's, can really lie inside a wide gap, and make the real one narrower still."], "values": {"surface_energy_J_per_m2": 0.41, "ionisation_energy_eV": 7.14, "electron_affinity_eV": 1.87, "ionisation_energy_hse06_eV": 7.99, "electron_affinity_hse06_eV": 1.39, "gap_at_face_eV": 4.92, "filled_surface_states_above_valence_top_eV": 0.35, "tensile_surface_stress_averaged_over_directions_N_per_m": 0.7, "outer_atoms_move_out_from_slab_middle_A": {"H": {"least": -0.04, "greatest": 0.25}, "O": -0.12}}, "structure": {"cell": {"a": 9.018, "b": 9.714, "c": 8.809, "beta": 119.22}, "sites": [["Dy", "4i", 0.1003, 0, 0.2358], ["H", "8j", 0.0504, 0.3906, 0.242], ["H", "8j", 0.1223, 0.3359, 0.9596], ["H", "8j", 0.1698, 0.078, 0.5835], ["C", "8j", 0.0872, 0.3752, 0.8301], ["C", "8j", 0.1324, 0.2707, 0.7319], ["O", "4i", 0.2067, 0, 0.5399], ["O", "4i", 0.3257, 0, 0.1594], ["O", "8j", 0.079, 0.1492, 0.7211], ["O", "8j", 0.2206, 0.3088, 0.6652], ["F", "4g", 0, 0.1312, 0]], "relaxed_in": "r²SCAN+rVV10", "starting_structure": "a measured one from the Crystallography Open Database", "slab": {"atoms": 108, "thickness_A": 18.1, "surface_cell": {"a": 6.63, "b": 9.1, "gamma": 112.1}}}, "ground_state": {"method": "r²SCAN+rVV10", "program": "our DFT code", "energy_above_hull_meV_per_atom": 127, "magnetic_order_without_4f_moments": "none"}, "notes_on_the_results": {"notes": ["The cut breaks 3.6 Dy–O (2.34 Å) bonds per nm², besides 3.6 H···O (1.89 Å) hydrogen bonds, for the two new faces together.", "Another cut of this face gives 0.41 J/m².", "The remaining notes are on the crystal's structure and ground state.", "Its volume ends 6% smaller than in the measured structure from which it began. The calculation leaves out thermal and zero-point expansion."]}, "run_times": {"this_property": ["The learned potential PET-OMat, first guess at the structure, which DFT may not use (36 atoms): 16 s on 4 vCPUs (AMD EPYC).", "The learned potential PET-OMat, screening and relaxations of candidate slabs, 4 runs: from 5.5 min (at most 128 atoms, 1 face) to 24 min (at most 128 atoms, 10 faces) on 16 vCPUs (AMD EPYC), summing to 46 min.", "Our DFT code, r²SCAN+rVV10 relaxation in a fixed cell, 12 runs (cell with vacuum): from 35 s (72 atoms, 9 k-points, 9 steps) to 68 s (108 atoms, 6 k-points, 13 steps) on 16 vCPUs (AMD EPYC), summing to 9.7 min.", "Our DFT code, r²SCAN+rVV10 single point, 19 runs: from 5 s (36 atoms, 48 k-points) to 40 s (108 atoms, 16 k-points, cell with vacuum) on 16 vCPUs (AMD EPYC), summing to 7.0 min.", "Our DFT code, r²SCAN+rVV10 single point (36 atoms, 4×4×4 k-mesh): 8 s on 16 vCPUs (AMD EPYC).", "Our DFT code, r²SCAN+rVV10 single point with band energies, 7 runs: from 6 s (36 atoms, 30 k-points, bands at 1 k-point) to 63 s (108 atoms, 12 k-points, bands at 17 k-points, cell with vacuum) on 16 vCPUs (AMD EPYC), summing to 5.4 min.", "Our DFT code, r²SCAN+rVV10 single point with band energies (36 atoms, 18 k-points, bands at 1 k-point): 14 s on 4 vCPUs (AMD EPYC).", "Our DFT code, HSE06 single point with band energies (36 atoms, 18 k-points, bands at 2 k-points): 70 s on 16 vCPUs (AMD EPYC).", "Our DFT code, HSE06 single point, 5 runs (72 atoms, 4 k-points, cell with vacuum): 8.3 to 13 min each on 16 vCPUs (AMD EPYC), summing to 54 min.", "Together these used 33 vCPU-hours.", "These runs were for 6 cuts of its faces together."]}}